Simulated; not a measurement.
{"formula": "Rh4PdIn5", "space_group": "P4/mmm", "property": "electric field gradients and quadrupole couplings", "method": {"name": "r²SCAN", "program": "our DFT code", "known_error": "In our tests on 74 crystals, 83 quadrupole couplings of various elements lay typically 10% from the measured ones, and within 25% four times in five, though small ones can be far off."}, "notes": ["The gradients are for atoms at rest. Vzz is the tensor's principal value of largest size. A coupling is the size of eQVzz/h, for the isotope's tabulated quadrupole moment Q (Stone, IAEA, INDC(NDS)-0833, 2021). A site's number counts its element's sites in the structure's order.", "Spin–orbit coupling is left out, which can move the gradients at and beside In. In our tests it moved some heavy elements' by next to nothing, and Bi's in Bi₂Se₃ by over half.", "The gradient at Pd is what is left of large parts that cancel. In our repeats of gradients over 0.3 × 10²¹ V/m² that passed our other checks, our DFT code's and VASP's sizes differed by over a quarter at 3 of 36 sites of Pd and 12 of 55 of Pt."], "caution": "Some of these results are doubtful; see the notes after them.", "values": {"sites": {"Rh1": {"Vzz_1e21_V_per_m2": 1.24, "asymmetry": 0.0}, "Rh2": {"Vzz_1e21_V_per_m2": 1.08, "asymmetry": 0.0}, "Pd": {"Vzz_1e21_V_per_m2": 1.44, "asymmetry": 0.0, "isotope": "105Pd", "quadrupole_coupling_size_MHz": 23.0, "highest_NQR_line_MHz": 6.9}, "In1": {"Vzz_1e21_V_per_m2": -1.17, "asymmetry": 0.0, "Vzz_axis": "along c", "isotope": "115In", "quadrupole_coupling_size_MHz": 21.8, "highest_NQR_line_MHz": 3.63}, "In2": {"Vzz_1e21_V_per_m2": -2.02, "asymmetry": 0.0, "Vzz_axis": "along c", "isotope": "115In", "quadrupole_coupling_size_MHz": 37.8, "highest_NQR_line_MHz": 6.29}, "In3": {"Vzz_1e21_V_per_m2": -1.2, "asymmetry": 0.0, "Vzz_axis": "along c", "isotope": "115In", "quadrupole_coupling_size_MHz": 22.4, "highest_NQR_line_MHz": 3.74}}}, "structure": {"cell": {"a": 3.154, "c": 16.735}, "sites": [["Rh", "2g", 0, 0, 0.2039], ["Rh", "2g", 0, 0, 0.4016], ["Pd", "1a", 0, 0, 0], ["In", "1d", 0.5, 0.5, 0.5], ["In", "2h", 0.5, 0.5, 0.1039], ["In", "2h", 0.5, 0.5, 0.3024]], "relaxed_in": "r²SCAN", "starting_structure": "a calculated one from the Alexandria database"}, "ground_state": {"method": "r²SCAN", "program": "our DFT code", "energy_above_hull_meV_per_atom": 2, "magnetic_order": "none"}, "notes_on_the_results": {"notes": ["By Löwdin's projections, In1's p orbital along the axis of Vzz holds 0.71 electrons, and the two across it 0.69 each on average; In2's p orbital along the axis of Vzz holds 0.74 electrons, and the two across it 0.70 each on average; In3's p orbital along the axis of Vzz holds 0.71 electrons, and the two across it 0.69 each on average. These counts move charge from anions to cations, so they compare only between sites with like neighbours, and to about 0.03 electron. In our tests an imbalance of under 0.2 electron followed the gradient poorly.", "At Rh1, Rh2 and Pd, a coarser mesh of k-points may change the gradient by up to a quarter, or by 0.04 × 10²¹ V/m² where it is small."]}, "run_times": {"this_property": ["Our DFT code, r²SCAN single point with electric field gradients, 2 runs (10 atoms): 10 s (1,176 k-points) and 14 s (2,352 k-points) on 16 vCPUs (AMD EPYC).", "Our DFT code, r²SCAN single point (10 atoms, 484 k-points): 25 s on 4 vCPUs (AMD EPYC).", "Together these used 8.1 vCPU-minutes."]}}